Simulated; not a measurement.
{"material": "I4₁md NbAs(001) on Fm-3m Fe₃Al(110)", "family": "joints between two conductors", "design": {"substrate": "Fe3Al", "film": "NbAs", "fit": 1}, "method": "One abrupt interface between two stoichiometric slabs in vacuum, at 0 K, with the film strained to the substrate. Indices are on the axes of each space group's standard setting. Each crystal was relaxed beforehand in r²SCAN+rVV10 in VASP. The learned potential PET-MAD ranked its faces and endings, and with D3 chose the arrangement, and but for magnetic metals and some other magnets set the film's thinning and inner displacements and each slab's far face, which DFT holds as they are. On earlier builds of our DFT code (PAW, 480 eV, dipole correction), r²SCAN+rVV10 first relaxed up to 6 Å on each side of the interface, and the same atoms of each slab alone, for up to three pairs of endings. The reported pair is the one that then had the highest work of separation less the cost of its two cuts, which is the potential's less what the bare slabs gain in DFT. The (001) of NbAs is cut with its metal outermost. Wherever its bare slab's outer plane isn't yet wholly of As, the method starts that slab again with its outer bilayer slid and turned over, so that each Nb lies over an atom of As in the next bilayer, and each As over one of Nb. The film is then joined to the substrate again. PET-MAD, with D3, tries 48 placings of the two relaxed slabs as rigid bodies, and r²SCAN+rVV10 relaxes the best. That cell ends within 0.05 J/m² of the first, so the first is reported. In the reported joined cell, NbAs's outer plane is still wholly of Nb. The other bare slab is the search's own, and may not be its lowest.", "check_against_measurements": {"summary": "The works were compared with published values for 30 pairs. The 6 pairs of solid elements, whose values rest on estimated surface energies, were 0.27 J/m² off (root mean square), but the 24 of a metal on a carbide, nitride or boride, mostly measured as liquid drops and then raised by 28% (the median by which the solid metals' calculated surface energies exceed their liquids' measured surface tensions), were 1.3 J/m² too high on average, and their differences hardly beat predicting none (1.15 against 1.26 J/m²). The work functions of 41 faces, nearly all of elements, were 0.31 eV off, and 0.11 eV too low on average. Works between other compounds, and the distance, are unchecked. About a fifth of the library was added after this comparison: most of its magnets, ordered alloys and semimetals, every crystal of over 24 atoms, and those with Pr, Nd or a noble gas.", "properties": {"work of separation": {"bar": "missed, with an error in a change of 1.18 J/m², against a bar of 0.45 and 1.44 for predicting no change", "least_change_taken_as_resolved": "1.45 J/m²"}, "contact potential": {"bar": "missed, with an error in a change of 0.41 eV, against a bar of 0.30 and 0.82 for predicting no change", "least_change_taken_as_resolved": "0.45 eV"}}}, "warnings": ["r²SCAN often makes a magnetic metal's moments too large, as it may Fe₃Al's.", "Nothing tests how far the two crystals would react in time, or whether this interface could be grown. Other faces, endings or oxygen contents can give very different values."], "caution": "Some of these results are doubtful; see the notes after them.", "substrate": {"formula": "Fe3Al", "space_group": "Fm-3m", "lattice_lengths_A": [5.755, 5.755, 5.755], "face": "(110)", "cells_in_the_ending": 1, "outer_planes_before_relaxing": "Fe₃Al, Fe₃Al at 2.0 Å", "on_the_relaxed_bare_face": "each element's outermost atom lies at a depth of 0.0 Å for Al and 0.0 Å for Fe", "bare_work_function_eV": 4.84}, "film": {"formula": "NbAs", "space_group": "I4_1md", "lattice_lengths_A": [3.454, 3.454, 11.718], "face": "(001)", "cells_in_the_ending": 1, "outer_planes_before_relaxing": "Nb, As at 1.0 Å, Nb at 2.9 Å", "on_the_relaxed_bare_face": "each element's outermost atom lies at a depth of 0.0 Å for As and 1.0 Å for Nb", "note": "The lattice lengths are the unstrained crystal's, and the bare levels the strained film's.", "bare_work_function_eV": 4.46}, "fit": "6 cells of NbAs(001) on 3 of Fe₃Al(110), with [010] along [1-1-2], in 70.2 Å² and 120 atoms; the film is strained by +2.0% and −3.8% in the plane and +1.2% along its normal", "values": {"work_of_separation_J_per_m2": 2.4, "shortest_distance_across_A": null, "contact_potential_eV": -0.38}, "standard_errors": {}, "definitions": {"work_of_separation_J_per_m2": "The energy to part the interface into two relaxed slabs, with the film still strained.", "shortest_distance_across_A": "The shortest distance between an atom of the substrate and one of the film.", "contact_potential_eV": "The film's work function less the substrate's, on the bare faces that join."}, "search": ["the learned potential PET-MAD, with D3's dispersion, relaxed 32 placings, and has a work of separation of 5.04 J/m² for this one, against its own bare slabs", "Fe₃Al ends, before relaxing and in one cell of its face, in Fe₃Al, Fe₃Al at 2.0 Å", "NbAs ends, before relaxing and in one cell of its face, in Nb, As at 1.0 Å, Nb at 2.9 Å", "the potential has no spin, and was given Cr in place of Fe", "in the search, magnetic Fe₃Al kept its bulk's structure throughout"], "other_endings": [], "bonding": null, "magnetism": ["bulk Fe₃Al is ferromagnetic, with 2.6 µB on Fe and 7.3 µB for each formula unit, which came lowest from 10 collinear starts in VASP's r²SCAN before it was relaxed, by 131 meV for each magnetic atom; longer and non-collinear orders weren't tried, and the real crystal's may differ", "in our DFT code, by Hirshfeld's partition and not in VASP's spheres, its magnetic atoms nearest the interface have 2.3 to 2.7 µB on Fe, against 2.7 to 2.8 µB on Fe at the bare face; inside the slab they have 2.5 µB on Fe", "with spins started as in the bulk, the joined cell has 134.4 µB, and its parts 137.1"], "moments_of_the_structures_atoms_bohr_magnetons": [2.8, 2.79, 2.79, -0.16, 2.5, 2.44, 2.44, -0.12, 2.51, 2.48, 2.52, -0.11, 2.5, 2.49, 2.5, -0.11, 2.57, 2.53, 2.51, -0.12, 2.26, 2.74, 2.74, -0.07, 2.8, 2.79, 2.79, -0.16, 2.5, 2.44, 2.45, -0.12, 2.52, 2.5, 2.5, -0.11, 2.49, 2.48, 2.49, -0.11, 2.5, 2.41, 2.41, -0.12, 2.53, 2.36, 2.61, -0.09, 2.8, 2.79, 2.79, -0.17, 2.5, 2.45, 2.44, -0.12, 2.52, 2.52, 2.48, -0.11, 2.49, 2.49, 2.48, -0.11, 2.5, 2.5, 2.53, -0.12, 2.53, 2.6, 2.36, -0.07, -0.0, -0.01, -0.0, 0.0, 0.0, 0.03, 0.02, -0.18, -0.0, -0.01, -0.0, -0.0, 0.0, 0.05, 0.02, -0.22, -0.0, -0.0, -0.0, 0.0, 0.0, 0.01, 0.0, -0.22, -0.0, -0.0, -0.0, -0.0, 0.0, 0.03, 0.0, -0.18, -0.0, -0.0, -0.0, 0.0, 0.0, 0.01, 0.02, -0.18, -0.0, 0.0, -0.0, 0.0, 0.0, 0.05, 0.02, -0.18], "structure": {"cell_A": [[4.069, 5.755, 0.0], [-8.138, 5.755, 0.0], [0.0, 0.0, 35.84]], "symbols": "Fe Fe Fe Al Fe Fe Fe Al Fe Fe Fe Al Fe Fe Fe Al Fe Fe Fe Al Fe Fe Fe Al Fe Fe Fe Al Fe Fe Fe Al Fe Fe Fe Al Fe Fe Fe Al Fe Fe Fe Al Fe Fe Fe Al Fe Fe Fe Al Fe Fe Fe Al Fe Fe Fe Al Fe Fe Fe Al Fe Fe Fe Al Fe Fe Fe Al As Nb As Nb As Nb As Nb As Nb As Nb As Nb As Nb As Nb As Nb As Nb As Nb As Nb As Nb As Nb As Nb As Nb As Nb As Nb As Nb As Nb As Nb As Nb As Nb", "substrate_atoms": 72, "positions_from_the_learned_potential_A": [[-2.03, 8.63, 6.82], [-4.07, 10.07, 6.82], [-4.07, 7.19, 6.82], [-2.03, 5.75, 6.82], [-4.07, 5.75, 8.85], [-2.03, 7.19, 8.85], [-2.03, 10.07, 8.85], [-4.07, 8.63, 8.85], [-2.03, 8.63, 10.89], [-4.07, 10.07, 10.89], [-4.07, 7.19, 10.89], [-2.03, 5.75, 10.89], [-4.07, 5.75, 12.92], [-2.03, 7.19, 12.92], [-6.1, 4.32, 12.92], [-4.07, 8.63, 12.92], [-2.03, 8.63, 14.95], [-4.07, 10.07, 14.95], [-4.07, 7.19, 14.95], [-2.03, 5.75, 14.95], [-4.07, 5.75, 16.99], [-2.03, 7.19, 16.99], [-6.1, 4.32, 16.99], [-4.07, 8.63, 16.99], [2.03, 2.88, 6.82], [0.0, 4.32, 6.82], [0.0, 1.44, 6.82], [-6.1, 5.75, 6.82], [0.0, 0.0, 8.85], [-6.1, 7.19, 8.85], [2.03, 4.32, 8.85], [0.0, 2.88, 8.85], [-6.1, 8.63, 10.89], [0.0, 4.32, 10.89], [0.0, 1.44, 10.89], [-6.1, 5.75, 10.89], [0.0, 0.0, 12.92], [-6.1, 7.19, 12.92], [2.03, 4.32, 12.92], [0.0, 2.88, 12.92], [2.03, 2.88, 14.95], [0.0, 4.32, 14.95], [0.0, 1.44, 14.95], [-6.1, 5.75, 14.95], [0.0, 0.0, 16.99], [-6.1, 7.19, 16.99], [2.03, 4.32, 16.99], [0.0, 2.88, 16.99], [-2.03, 2.88, 6.82], [-4.07, 4.32, 6.82], [-0.0, 7.19, 6.82], [2.03, 5.75, 6.82], [0.0, 5.75, 8.85], [-2.03, 1.44, 8.85], [-2.03, 4.32, 8.85], [-4.07, 2.88, 8.85], [-2.03, 2.88, 10.89], [-4.07, 4.32, 10.89], [0.0, 7.19, 10.89], [2.03, 5.75, 10.89], [0.0, 5.75, 12.92], [-2.03, 1.44, 12.92], [-2.03, 4.32, 12.92], [-4.07, 2.88, 12.92], [-2.03, 2.88, 14.95], [-4.07, 4.32, 14.95], [-0.0, 7.19, 14.95], [2.03, 5.75, 14.95], [0.0, 5.75, 16.99], [-2.03, 1.44, 16.99], [-2.03, 4.32, 16.99], [-4.07, 2.88, 16.99], [-3.06, 7.2, 29.02], [-5.43, 6.72, 28.09], [-4.07, 5.76, 26.07], [-4.41, 8.16, 25.06], [-5.43, 6.73, 23.13], [-3.05, 7.19, 22.18], [-1.71, 6.23, 20.18], [-2.03, 8.64, 19.17], [-0.34, 5.28, 29.02], [-2.72, 4.8, 28.09], [-1.36, 3.84, 26.07], [-1.7, 6.24, 25.06], [-2.71, 4.79, 23.13], [-0.33, 5.28, 22.18], [1.02, 4.35, 20.15], [0.64, 6.73, 19.23], [2.37, 3.36, 29.02], [-0.0, 2.88, 28.09], [1.35, 1.92, 26.07], [1.01, 4.32, 25.06], [-0.0, 2.88, 23.12], [2.38, 3.38, 22.16], [-4.39, 8.16, 20.19], [-4.71, 10.55, 19.23], [-5.09, 4.32, 29.02], [-3.39, 9.6, 28.09], [-2.04, 8.64, 26.07], [-6.45, 5.28, 25.06], [-3.39, 9.6, 23.13], [-5.09, 4.33, 22.18], [-3.75, 3.36, 20.19], [-4.07, 5.76, 19.28], [-2.38, 2.4, 29.02], [-0.68, 7.68, 28.09], [0.67, 6.72, 26.07], [-3.73, 3.36, 25.06], [-0.68, 7.68, 23.13], [-2.37, 2.39, 22.16], [-1.02, 1.41, 20.16], [-1.37, 3.81, 19.24], [0.33, 0.48, 29.02], [2.03, 5.76, 28.09], [3.39, 4.8, 26.07], [-1.02, 1.45, 25.06], [2.03, 5.76, 23.13], [0.34, 0.49, 22.18], [-6.44, 5.29, 20.19], [1.37, 1.95, 19.24]], "relaxed_positions_A": [[-2.03, 8.63, 6.82], [-4.07, 10.07, 6.82], [-4.07, 7.19, 6.82], [-2.03, 5.75, 6.82], [-4.07, 5.75, 8.85], [-2.03, 7.19, 8.85], [-2.03, 10.07, 8.85], [-4.07, 8.63, 8.85], [-2.03, 8.63, 10.89], [-4.07, 10.07, 10.89], [-4.07, 7.19, 10.89], [-2.03, 5.75, 10.89], [-4.07, 5.75, 12.92], [-2.06, 7.25, 12.94], [-6.07, 4.26, 12.94], [-4.1, 8.68, 12.92], [-2.03, 8.63, 15.08], [-4.08, 10.02, 15.05], [-4.1, 7.28, 14.94], [-2.05, 5.83, 14.95], [-4.06, 5.75, 16.74], [-1.94, 6.97, 17.26], [-6.19, 4.54, 17.26], [-3.99, 8.51, 17.24], [2.03, 2.88, 6.82], [0.0, 4.32, 6.82], [0.0, 1.44, 6.82], [-6.1, 5.75, 6.82], [0.0, 0.0, 8.85], [-6.1, 7.19, 8.85], [2.03, 4.32, 8.85], [0.0, 2.88, 8.85], [-6.1, 8.63, 10.89], [0.0, 4.32, 10.89], [0.0, 1.44, 10.89], [-6.1, 5.75, 10.89], [0.03, -0.04, 12.93], [-6.1, 7.19, 12.94], [2.01, 4.37, 12.95], [0.0, 2.88, 12.9], [2.01, 2.92, 14.93], [-0.03, 4.34, 14.9], [0.03, 1.41, 14.9], [-6.08, 5.68, 14.95], [-0.03, 0.08, 16.91], [-6.08, 7.17, 16.9], [2.06, 4.26, 17.18], [0.01, 2.88, 16.89], [-2.03, 2.88, 6.82], [-4.07, 4.32, 6.82], [0.0, 7.19, 6.82], [2.03, 5.75, 6.82], [0.0, 5.75, 8.85], [-2.03, 1.44, 8.85], [-2.03, 4.32, 8.85], [-4.07, 2.88, 8.85], [-2.03, 2.88, 10.89], [-4.07, 4.32, 10.89], [0.0, 7.19, 10.89], [2.03, 5.75, 10.89], [-0.02, 5.79, 12.93], [-2.0, 1.39, 12.95], [-2.03, 4.32, 12.94], [-4.03, 2.82, 12.92], [-2.0, 2.83, 14.93], [-4.03, 4.23, 14.94], [0.02, 7.24, 15.05], [2.04, 5.75, 15.07], [0.04, 5.67, 16.91], [-2.05, 1.49, 17.17], [-2.05, 4.33, 16.9], [-4.14, 3.0, 17.23], [-3.05, 7.19, 29.1], [-5.42, 6.71, 28.17], [-4.06, 5.75, 26.14], [-4.4, 8.15, 25.14], [-5.42, 6.72, 23.2], [-3.05, 7.19, 22.24], [-1.74, 6.19, 20.22], [-2.03, 8.63, 19.37], [-0.33, 5.27, 29.1], [-2.71, 4.79, 28.17], [-1.35, 3.83, 26.14], [-1.69, 6.23, 25.14], [-2.7, 4.79, 23.2], [-0.33, 5.27, 22.23], [1.05, 4.33, 20.17], [0.6, 6.72, 19.27], [2.38, 3.35, 29.1], [0.01, 2.87, 28.17], [1.36, 1.92, 26.14], [1.02, 4.32, 25.14], [0.01, 2.88, 23.2], [2.38, 3.37, 22.22], [-4.43, 8.11, 20.22], [-4.66, 10.55, 19.27], [-5.08, 4.31, 29.1], [-3.38, 9.59, 28.17], [-2.03, 8.63, 26.14], [-6.44, 5.27, 25.14], [-3.39, 9.6, 23.2], [-5.08, 4.32, 22.24], [-3.7, 3.39, 20.22], [-4.06, 5.75, 19.15], [-2.37, 2.39, 29.1], [-0.67, 7.67, 28.17], [0.68, 6.71, 26.14], [-3.72, 3.36, 25.14], [-0.67, 7.67, 23.2], [-2.36, 2.39, 22.22], [-1.04, 1.43, 20.17], [-1.32, 3.84, 19.2], [0.34, 0.48, 29.1], [2.04, 5.75, 28.17], [3.4, 4.79, 26.14], [-1.01, 1.44, 25.14], [2.04, 5.75, 23.2], [0.34, 0.48, 22.23], [-6.39, 5.31, 20.22], [1.34, 1.91, 19.2]], "largest_force_eV_per_A": 0.063}, "notes_on_the_results": {"warnings": ["Alone, the slab of NbAs has rearranged, moving an atom of Nb by 2.1 Å. Its bare levels are that slab's, and the work is measured against it.", "The new slab is one more start, and not a search of the face's reconstructions, and the second joined cell is one more placing. A lower joined cell would have a higher work, and could have another line-up and dipole. The comparison with measurements had each search's own bare slabs and joined cell, so it doesn't test a work that is found this way.", "The two joined cells are within 0.15 J/m² of each other, so either may form."], "why_null": "Values of shortest_distance_across_A and bonding that aren't known to be sound are left out."}, "run_times": ["structure search with the learned potential PET-MAD and D3 (120 atoms): 98 s on 16 vCPUs (Intel Xeon).", "r²SCAN+rVV10 relaxation of a slab in our DFT code, 3 runs (48 to 120 atoms): 95 to 1,878 s each on 16 vCPUs (AMD EPYC, Intel Xeon).", "r²SCAN+rVV10 single point of a slab in our DFT code (120 atoms): 615 s on 60 vCPUs (AMD EPYC).", "r²SCAN+rVV10 single point of a slab in our DFT code, 2 runs (48 to 72 atoms): 77 to 201 s each on 16 vCPUs (AMD EPYC).", "r²SCAN+rVV10 single point of a slab, with spin, in our DFT code, 2 runs (120 atoms): 479 to 531 s each on 32 vCPUs (AMD EPYC, Intel Xeon).", "r²SCAN+rVV10 single point of a slab, with spin, in our DFT code (72 atoms): 91 s on 16 vCPUs (AMD EPYC).", "r²SCAN+rVV10 single point of a slab in our DFT code, 2 runs (48 atoms): 118 to 119 s each on 8 vCPUs (AMD EPYC, Intel Xeon).", "r²SCAN+rVV10 relaxation of a slab in our DFT code (48 atoms): 78 s on 8 vCPUs (AMD EPYC).", "search of a film's placings with the learned potential PET-MAD and D3 (120 atoms): 79 s on 16 vCPUs (AMD EPYC).", "r²SCAN+rVV10 relaxation of a slab in our DFT code (120 atoms): 3,596 s on 16 vCPUs (Intel Xeon)."]}